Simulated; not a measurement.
{"formula": "LuZn12", "space_group": "I4/mmm", "property": "plasma frequency and Fermi velocity", "method": {"name": "r²SCAN", "program": "The DFT code and BoltzTraP2 26.3.1", "known_error": "In our tests on 28 metals, its plasma frequencies missed the measured ones by 13% in the median and were mostly too high, most of all in the magnets Fe and FeSn, at 1.7 and 2.6 times the measured."}, "notes": ["BoltzTraP2 interpolated the bands from 714 irreducible k-points. The sums over the Fermi surface are at 300 K, without spin–orbit coupling. The plasma frequency is Drude's, unscreened. All electrons are taken to have one mean free path λ, which isn't calculated. Correlations that make electrons heavier are left out."], "structure": {"cell": {"a": 8.699, "c": 5.114}, "sites": [["Lu", "2a", 0, 0, 0], ["Zn", "8f", 0.25, 0.25, 0.25], ["Zn", "8i", 0.3535, 0, 0], ["Zn", "8j", 0.284, 0.5, 0]], "relaxed_in": "r²SCAN", "starting_structure": "a calculated one from the Materials Project"}, "values": {"plasma_frequency_eV": 5.95, "rms_fermi_velocity_1e5_m_per_s": 10.8, "resistivity_times_mean_free_path_1e-16_ohm_m2": 15.6, "lowest_plasma_frequency_eV": 5.24, "highest_plasma_frequency_eV": 7.16, "resistivity_times_mean_free_path_along_best_axis_1e-16_ohm_m2": 11.1, "resistivity_times_mean_free_path_along_worst_axis_1e-16_ohm_m2": 19.7}, "ground_state": {"method": "r²SCAN", "program": "dft", "energy_above_hull_meV_per_atom": 2, "magnetic_order": "none"}, "notes_on_the_results": {"notes": ["The plasma frequency is 5.24 eV in the ab plane and 7.16 along c, with a root mean square of 5.95. On their own k-mesh, these sums have 0.17 states per eV and atom at the Fermi level.", "The resistivity times λ is 19.7 × 10⁻¹⁶ Ω m² in the ab plane and 11.1 along c, with a harmonic mean of 15.6."]}, "run_times": {"this_property": ["r²SCAN single point with band energies (13 atoms, 256 k-points, bands at 51 k-points): 23 s on 4 vCPUs (AMD EPYC).", "r²SCAN single point with band energies, 6 runs (13 atoms, 256 k-points): from 14 s (bands at 120 k-points) to 28 s (bands at 714 k-points) on 16 vCPUs (AMD EPYC), summing to 2.0 min.", "BoltzTraP2, band interpolation and Boltzmann transport, 4 runs (13 atoms, 5 bands): from 13 s (51 irreducible k-points) to 15 s (714 irreducible k-points) on 4 vCPUs (Intel Xeon), summing to 56 s.", "Together these used 38 vCPU-minutes."]}}